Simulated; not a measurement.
{"formula": "ScMnNiP2", "space_group": "I-4m2", "property": "altermagnetism and spin splitting", "method": {"name": "r²SCAN", "program": "dft", "known_error": "Its classing of a given order agreed with a second analysis for all 137 antiferromagnets in our tests, so it is as sure as the calculated order and structure."}, "notes": ["The remaining notes are on the crystal's structure and ground state.", "r²SCAN can give a metal moments that are too large, or that the real one lacks, and can choose the wrong order."], "caution": "The crystal's structure or ground state is in some doubt; see the notes after the results.", "structure": {"cell": {"a": 3.74, "c": 9.685}, "sites": [["Sc", "2a", 0, 0, 0], ["Mn", "2c", 0, 0.5, 0.25], ["Ni", "2d", 0, 0.5, 0.75], ["P", "4e", 0, 0, 0.3844]], "relaxed_in": "r²SCAN", "starting_structure": "a calculated one from the Alexandria database"}, "values": {"is_altermagnet": false, "largest_spin_moment_within_a_sphere_μB": 2.68}, "ground_state": {"method": "r²SCAN", "program": "dft", "energy_above_hull_meV_per_atom": 170, "magnetic_order": "antiferromagnetic"}, "notes_on_the_results": {"notes": ["In the calculated order, spins are parallel out to 5.29 Å, and opposed in all of the Mn–Mn pairs at 5.52 Å and in none at 7.48 Å. The real crystal's pattern can be another.", "It isn't an altermagnet, since a translation takes one spin's atoms to the other's, which makes the two spins' bands the same at every k-point. None of the orders that were searched is one.", "The remaining notes are on the crystal's structure and ground state.", "Against the structure on which the magnetic orders were first compared, the lowest one's relaxation strains the crystal by up to 1.6%."]}}